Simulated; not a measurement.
{"material": "amorphous Hf₆₇Al₂₅Zr₈ oxynitride with 48% N", "family": "amorphous high-κ oxides", "design": {"base": "Hf", "second": "Zr", "second_percent": 8, "third": "Al", "third_percent": 25, "fourth": null, "fourth_percent": 0, "nitrogen": 48}, "nominal_atomic_percent": {"Al": 9.95, "Hf": 26.67, "N": 28.89, "O": 31.3, "Zr": 3.18}, "method": "One cell of this glass, which learned potentials quenched from the melt and DFT then relaxed. One cell's values scatter about the glass's. Springs kept the hot anions from pairing. So fast a quench leaves more disorder than a real glass has, and the composition may really crystallise or unmix. VASP then calculated the cells in r²SCAN+rVV10 at one k-point, without spin. A cell counts as relaxed if no force is over 0.15 eV/Å. A learned potential proposes how the ions follow a strain or a field, and directions in which it slides are pinned. That can leave one cell's modulus a fifth too high. The moduli are Voigt's averages, an upper bound. Neighbours are counted within 1.32 times the cation's usual distance to its three nearest anions, and their means are over the cations. The mean bond length averages each kind of bond's median. The formation energy is from the elements' crystals and molecules, whose runs had their own cutoff and k-meshes, with no correction. The electrons' responses are plain r²SCAN's. The spectrum is of independent electrons on a finer mesh, with the empty bands raised by HSE06's shift. Tauc's line is fitted where α is 30,000 to 200,000 per cm, and no gap is given where it ends well below the cells' lowest transitions. The index is at 633 nm, from ε∞ in a finite field, with that spectrum's dispersion.", "check_against_measurements": {"summary": "Against measurements on dense films and bulk glasses of oxides and oxynitrides, this method's mean error, and its root-mean-square error in a change, were: density 1% low and 5% (45 cases); Young's modulus 18% low and 21% (29 cases); index 1% high and 3% (34 cases); dielectric constant κ 3% low and 37% (76 cases); Tauc gap 13% low and 23% (31 cases, and 1 with no value). Over amorphous materials of all sorts, they were 1% high and 2% for 50 bond lengths, and 1% high and 13% for 53 coordination numbers. No formation energy or thermal conductivity was compared.", "properties": {"density": {"bar": "met", "least_change_taken_as_resolved": "12%"}, "Young's modulus": {"bar": "missed, with an error in a change of 21% (23% among films), against a bar of 11% and 64% for predicting no change", "least_change_taken_as_resolved": "26%"}, "refractive index": {"bar": "missed, with an error in a change of 4.1% among films, against a bar of 3.5% and 19% for predicting no change", "least_change_taken_as_resolved": "7%"}, "dielectric constant κ": {"bar": "missed, with an error in a change of 37% (45% among films), against a bar of 15% and 90% for predicting no change", "least_change_taken_as_resolved": "57%"}, "Tauc gap": {"bar": "missed, with an error in a change of 23%, against a bar of 9% and 39% for predicting no change", "least_change_taken_as_resolved": "26%"}, "mean bond length": {"bar": "missed, with an error in a change of 2.7% among films, against a bar of 2% and 22% for predicting no change", "least_change_taken_as_resolved": "4%"}, "mean coordination number": {"bar": "missed, with an error in a change of 13% (15% among films), against a bar of 10% and 69% for predicting no change", "least_change_taken_as_resolved": "17%"}}}, "atoms_in_the_cell": {"Al": 10, "Hf": 27, "N": 30, "O": 32, "Zr": 4}, "density_g_per_cm3": 8.444, "youngs_modulus_gpa": 177.402, "mean_coordination": 5.585, "mean_bond_length_angstrom": 2.082, "formation_energy_ev_per_atom": -2.609, "static_dielectric_constant": 25.454, "refractive_index": 2.402, "tauc_gap_ev": 3.204, "bulk_modulus_gpa": 149.944, "shear_modulus_gpa": 68.084, "electronic_dielectric_constant": 5.434, "hse06_gap_between_levels_at_gamma_ev": 3.354, "failures": [], "structure_from_the_learned_potential": {"cubic_cell_side_angstrom": 10.787, "positions_angstrom": {"Al": [[2.667, 0.441, 8.897], [7.796, 1.707, 3.993], [8.658, 9.307, 10.462], [6.102, 4.184, 0.175], [5.572, 1.459, 9.303], [10.303, 0.999, 9.203], [8.028, 6.645, 0.043], [2.543, 2.538, 5.873], [8.767, 8.041, 7.691], [6.525, 2.973, 6.485]], "Hf": [[1.856, 8.557, 2.328], [7.423, 10.602, 7.252], [1.892, 0.177, 4.502], [0.595, 5.958, 1.026], [7.838, 1.402, 1.062], [4.084, 8.535, 4.564], [1.211, 5.512, 7.824], [6.253, 5.57, 7.874], [4.483, 0.358, 6.394], [4.261, 6.186, 2.529], [3.586, 0.077, 1.171], [0.723, 8.513, 9.897], [6.436, 9.702, 2.887], [7.018, 7.501, 5.138], [1.164, 8.869, 6.74], [8.974, 3.726, 9.295], [4.937, 2.547, 3.333], [9.144, 7.944, 2.102], [7.867, 4.512, 2.943], [3.278, 6.033, 10.321], [8.974, 5.017, 6.387], [3.806, 3.611, 8.105], [0.004, 2.98, 3.425], [9.649, 9.795, 4.713], [3.966, 7.972, 7.746], [3.818, 5.551, 5.707], [10.105, 1.678, 6.314]], "N": [[5.398, 9.617, 7.815], [2.236, 7.036, 6.781], [4.202, 5.85, 8.422], [8.385, 6.017, 1.735], [2.459, 4.238, 6.537], [7.808, 6.648, 7.053], [0.318, 10.629, 6.042], [1.67, 9.768, 0.683], [8.512, 0.7, 5.326], [8.709, 10.251, 1.334], [6.55, 1.024, 2.751], [3.79, 1.604, 4.806], [9.697, 7.68, 10.783], [7.759, 3.833, 7.572], [2.996, 9.688, 5.969], [5.136, 7.197, 6.147], [3.214, 9.869, 3.152], [2.847, 6.895, 4.052], [4.165, 0.373, 9.959], [1.031, 2.093, 4.952], [0.293, 10.263, 3.2], [5.231, 4.236, 6.653], [1.343, 6.58, 9.772], [5.541, 7.598, 3.318], [0.187, 7.344, 2.631], [2.721, 7.026, 1.328], [8.852, 2.615, 2.681], [6.074, 1.438, 7.399], [3.123, 1.609, 7.501], [8.093, 8.706, 3.679]], "O": [[7.541, 3.119, 10.694], [7.169, 8.215, 0.227], [6.857, 0.536, 10.15], [9.098, 0.639, 7.937], [7.16, 5.454, 9.837], [5.723, 9.893, 4.874], [6.226, 3.857, 2.043], [10.734, 8.08, 5.251], [2.17, 4.093, 9.211], [5.243, 9.769, 1.217], [10.44, 2.614, 8.265], [0.436, 4.852, 3.092], [0.896, 2.035, 1.79], [5.149, 3.186, 9.693], [2.092, 4.545, 0.881], [9.742, 1.821, 10.694], [7.909, 9.157, 8.81], [3.853, 1.909, 1.818], [10.199, 10.175, 9.967], [7.878, 5.679, 4.624], [9.942, 5.238, 8.292], [0.1, 5.467, 6.023], [4.215, 7.989, 9.822], [4.268, 4.566, 3.846], [8.248, 8.982, 6.244], [10.371, 4.411, 0.024], [10.48, 8.205, 8.039], [9.487, 3.353, 5.189], [1.293, 1.208, 9.75], [4.892, 5.434, 0.663], [6.707, 2.93, 4.689], [2.054, 9.525, 8.552]], "Zr": [[0.868, 6.432, 4.451], [0.012, 0.192, 1.254], [1.089, 3.084, 10.74], [5.668, 9.389, 9.927]]}}, "structure_relaxed_by_dft": {"cubic_cell_side_angstrom": 10.789, "positions_angstrom": {"Al": [[2.642, 0.453, 8.895], [7.783, 1.695, 3.994], [8.635, 9.306, 10.495], [6.099, 4.201, 0.155], [5.566, 1.465, 9.282], [10.29, 0.997, 9.211], [7.987, 6.647, 0.043], [2.538, 2.551, 5.877], [8.777, 8.034, 7.723], [6.533, 2.97, 6.484]], "Hf": [[1.832, 8.579, 2.352], [7.439, 10.592, 7.238], [1.894, 0.194, 4.519], [0.666, 5.929, 1.026], [7.804, 1.437, 1.058], [4.128, 8.571, 4.53], [1.187, 5.525, 7.836], [6.244, 5.579, 7.844], [4.492, 0.365, 6.405], [4.281, 6.196, 2.523], [3.573, 0.073, 1.145], [0.699, 8.521, 9.885], [6.509, 9.695, 2.837], [7.05, 7.527, 5.174], [1.169, 8.878, 6.736], [8.986, 3.719, 9.297], [4.929, 2.528, 3.331], [9.132, 7.838, 2.122], [7.819, 4.478, 2.971], [3.32, 6.102, 10.322], [8.976, 5.015, 6.382], [3.787, 3.622, 8.109], [10.782, 2.98, 3.427], [9.659, 9.794, 4.704], [3.977, 7.96, 7.718], [3.846, 5.526, 5.676], [10.106, 1.684, 6.318]], "N": [[5.413, 9.606, 7.812], [2.228, 7.037, 6.793], [4.22, 5.857, 8.439], [8.328, 5.964, 1.729], [2.455, 4.264, 6.525], [7.822, 6.651, 7.053], [0.322, 10.641, 6.036], [1.622, 9.755, 0.688], [8.511, 0.704, 5.338], [8.64, 10.269, 1.362], [6.521, 1.019, 2.77], [3.783, 1.599, 4.814], [9.651, 7.677, 0.002], [7.772, 3.82, 7.566], [3.014, 9.677, 5.969], [5.167, 7.162, 6.159], [3.211, 9.877, 3.156], [2.899, 6.901, 4.08], [4.152, 0.378, 9.94], [1.03, 2.102, 4.948], [0.31, 10.273, 3.201], [5.225, 4.21, 6.658], [1.346, 6.583, 9.809], [5.571, 7.626, 3.291], [0.194, 7.299, 2.631], [2.734, 7.031, 1.354], [8.828, 2.603, 2.679], [6.086, 1.427, 7.391], [3.113, 1.617, 7.501], [8.135, 8.681, 3.69]], "O": [[7.529, 3.136, 10.673], [7.129, 8.221, 0.243], [6.83, 0.549, 10.15], [9.099, 0.64, 7.941], [7.14, 5.467, 9.82], [5.791, 9.872, 4.889], [6.211, 3.811, 2.008], [0.014, 8.108, 5.202], [2.153, 4.111, 9.204], [5.23, 9.781, 1.217], [10.452, 2.611, 8.27], [0.496, 4.826, 3.116], [0.861, 2.037, 1.786], [5.143, 3.191, 9.682], [2.133, 4.513, 0.896], [9.702, 1.843, 10.677], [7.917, 9.162, 8.826], [3.84, 1.891, 1.815], [10.171, 10.184, 10.003], [7.891, 5.699, 4.628], [9.929, 5.237, 8.305], [0.089, 5.502, 6.04], [4.186, 8.027, 9.805], [4.302, 4.562, 3.838], [8.31, 8.974, 6.259], [10.396, 4.417, 0.03], [10.495, 8.183, 8.036], [9.505, 3.357, 5.177], [1.274, 1.2, 9.77], [4.912, 5.459, 0.658], [6.709, 2.948, 4.675], [2.008, 9.558, 8.557]], "Zr": [[0.914, 6.417, 4.471], [10.761, 0.209, 1.261], [1.102, 3.09, 10.73], [5.663, 9.4, 9.932]]}}, "run_times": ["melt and quench on the learned potential PET-MAD-S 1.6 (with VASP's single points, to correct its pressure), 6 runs (98 to 103 atoms): 5,243 to 11,528 s each on 4 vCPUs (AMD EPYC).", "r²SCAN+rVV10 relaxation in VASP, 6 runs (98 to 103 atoms): 365 to 962 s each on 16 vCPUs (AMD EPYC, Intel Xeon).", "r²SCAN response to a field in VASP, 4 runs (98 to 103 atoms): 1,113 to 2,957 s each on 16 vCPUs (AMD EPYC).", "r²SCAN+rVV10 force constants in VASP, 4 runs (98 to 103 atoms): 361 to 891 s each on 16 vCPUs (AMD EPYC, Intel Xeon).", "r²SCAN+rVV10 elastic constants in VASP, 6 runs (98 to 103 atoms): 887 to 3,402 s each on 16 vCPUs (AMD EPYC, Intel Xeon).", "HSE06 levels in VASP, 4 runs (98 to 103 atoms): 156 to 285 s each on 16 vCPUs (AMD EPYC).", "r²SCAN optical spectrum in VASP, 4 runs (98 to 103 atoms): 401 to 883 s each on 16 vCPUs (AMD EPYC, Intel Xeon)."]}